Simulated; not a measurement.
{"formula": "YMgPdAu", "space_group": "F-43m", "property": "plasma frequency and Fermi velocity", "method": {"name": "r²SCAN", "program": "The DFT code and BoltzTraP2 26.3.1", "known_error": "In our tests on 28 metals, its plasma frequencies missed the measured ones by 13% in the median and were mostly too high, most of all in the magnets Fe and FeSn, at 1.7 and 2.6 times the measured."}, "notes": ["BoltzTraP2 interpolated the bands from 220 irreducible k-points. The sums over the Fermi surface are at 300 K, without spin–orbit coupling. The plasma frequency is Drude's, unscreened. All electrons are taken to have one mean free path λ, which isn't calculated. Correlations that make electrons heavier are left out."], "values": {"plasma_frequency_eV": 6.55, "rms_fermi_velocity_1e5_m_per_s": 7.55, "resistivity_times_mean_free_path_1e-16_ohm_m2": 9.24}, "structure": {"cell": {"a": 6.81}, "sites": [["Y", "4a", 0, 0, 0], ["Mg", "4b", 0.5, 0.5, 0.5], ["Pd", "4c", 0.25, 0.25, 0.25], ["Au", "4d", 0.75, 0.75, 0.75]], "relaxed_in": "r²SCAN", "starting_structure": "a calculated one from the Alexandria database"}, "ground_state": {"method": "r²SCAN", "program": "dft", "energy_above_hull_meV_per_atom": 46, "magnetic_order": "none"}, "notes_on_the_results": {"notes": ["On their own k-mesh, these sums have 0.57 states per eV and atom at the Fermi level."]}, "run_times": {"this_property": ["r²SCAN single point with band energies, 5 runs (4 atoms, 8×8×8 k-mesh): from 7 s (bands at 104 k-points) to 19 s (bands at 320 k-points) on 4 vCPUs (AMD EPYC), summing to 60 s.", "BoltzTraP2, band interpolation and Boltzmann transport, 3 runs (4 atoms, 4 bands): from 8 s (45 irreducible k-points) to 9 s (220 irreducible k-points) on 4 vCPUs (AMD EPYC), summing to 26 s.", "Together these used 5.7 vCPU-minutes."]}}